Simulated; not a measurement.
{"formula": "Zr2Ru3Si4", "space_group": "C2/c", "property": "Bader charges", "method": {"name": "r²SCAN, with Bader's analysis of the density", "program": "our DFT code", "known_error": "In our tests on over 100 crystals, our DFT code's and VASP's mean charges of an element differed by 0.01 e in the median, and by about 0.3 e at most, in perchlorates, where our DFT code's match a calculation with all the electrons."}, "notes": ["Sites are numbered by element in the order of the structure's list, and are given only where an element's atoms differ by 0.05 e or more.", "A Bader charge is not an oxidation state: in a salt it's usually smaller, and in an alloy it also counts how the atoms share the space.", "Our own script averages the atoms' charges, and gives any maximum of the density on a bond between two like atoms of a non-metal or metalloid to those atoms.", "Electrons between the atoms, as in an electride, count as an atom's unless the density has a maximum there."], "structure": {"cell": {"a": 18.972, "b": 5.35, "c": 13.303, "beta": 127.75}, "sites": [["Zr", "8f", 0.0736, 0.127, 0.1485], ["Zr", "8f", 0.1666, 0.3732, 0.8627], ["Ru", "8f", 0.0213, 0.3905, 0.915], ["Ru", "8f", 0.1237, 0.1396, 0.4342], ["Ru", "8f", 0.2379, 0.0897, 0.7205], ["Si", "4e", 0, 0.3699, 0.25], ["Si", "4e", 0, 0.8795, 0.25], ["Si", "8f", 0.1132, 0.3598, 0.6051], ["Si", "8f", 0.1701, 0.2443, 0.065], ["Si", "8f", 0.2356, 0.1235, 0.3961]], "relaxed_in": "r²SCAN", "starting_structure": "a calculated one from the Materials Project"}, "values": {"mean_charges_e": {"Zr": 1.59, "Ru": -1.06, "Si": 0.0}, "charges_of_unlike_sites_e": {"Ru1": -1.33, "Ru2": -0.82, "Ru3": -1.04, "Si1": 0.12, "Si2": -0.22, "Si3": 0.21, "Si4": -0.05, "Si5": -0.09}, "mean_basin_volumes_Å3": {"Zr": 13.5, "Ru": 17.8, "Si": 13.3}}, "ground_state": {"method": "r²SCAN", "program": "our DFT code", "energy_above_hull_meV_per_atom": 0, "magnetic_order": "none"}, "run_times": {"this_property": ["Our DFT code, r²SCAN single point with Bader charges (36 atoms, 180 k-points): 79 s on 16 vCPUs (AMD EPYC)."]}}